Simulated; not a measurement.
{"formula": "ThN", "space_group": "Fm-3m", "property": "orbital make-up of the electronic states", "method": {"name": "r²SCAN, with Löwdin's projections of the states", "program": "our DFT code", "known_error": "In our tests on 61 crystals, our DFT code and VASP agreed within 0.05 eV on a centre and 1 point on a share nine times in ten, but another choice of orbitals often changes a share by 10 to 60% of itself, and typically moves a centre by 0.1 eV, or by 0.3 for an early metal's d and 0.7 for a metal's p."}, "notes": ["Our DFT code projects the states on free atoms' orbitals, made orthogonal by Löwdin's method, and our own script averages over energy, so counts and shares are approximate.", "A shell's centre is the mean energy of the middle 80% of its filled states, over all its element's atoms, and its marks are the means around their 10% and 90% points. Its count includes its share of the bonds, so a formally empty shell has one too.", "What a shell has below the lowest energy that is counted, as in the 2s bands of N, O and F, is left out, so its count can be short.", "Energies are from the Fermi level, and states are counted down to −12 eV. A shell may have gaps between its marks, so its centre is a mean and needn't be a level. Weight in a distant band can pull a mark far out, and the centre too.", "Densities of states are of both spins, and are converged to about 5%, except beside narrow peaks and in dips. Those at the Fermi level are averaged over about 0.1 eV, so beside a steep edge they take in its tail.", "The rest of the states lies in shells that aren't named, such as most elements' outer s, or in no orbital, as between the atoms. Most metals' empty p shells aren't projected on, so their neighbours' counts and shares take in part of that weight.", "The d shell of Th is wide enough to take in part of the neighbours' states, so its weight in the filled states and at the Fermi level can be too high.", "The f shell of Th is empty in the free atom, so its count is mixed in from other states, and its weight in the filled states and at the Fermi level depends much on the projection.", "These states are calculated without spin–orbit coupling, which would split Th 5f and Th 6d."], "structure": {"cell": {"a": 5.169}, "sites": [["Th", "4a", 0, 0, 0], ["N", "4b", 0.5, 0.5, 0.5]], "relaxed_in": "r²SCAN", "starting_structure": "a measured one from the Crystallography Open Database"}, "values": {"filled_shells": {"Th 6d": {"electrons_per_atom": 2.0, "centre_eV": -2.92, "lower_mark_eV": -4.9, "upper_mark_eV": -0.4}, "Th 5f": {"electrons_per_atom": 0.6, "centre_eV": -2.35, "lower_mark_eV": -4.5, "upper_mark_eV": -0.2}, "N 2p": {"electrons_per_atom": 3.9, "centre_eV": -3.6, "lower_mark_eV": -4.8, "upper_mark_eV": -2.3}}, "states_at_the_fermi_level_per_eV_per_atom": 0.51, "mean_states_per_eV_per_atom_in_ranges_from_the_fermi_level": {"−1.5 to 0 eV": 0.29, "−0.3 to 0 eV": 0.45, "0 to 0.3 eV": 0.47, "0 to 1.5 eV": 0.42}, "shares_at_the_fermi_level_percent": {"Th 6d": 54, "Th 5f": 36, "N 2p": 7, "the rest": 3}, "states_at_the_fermi_level_per_eV_per_atom_of_its_element": {"Th 6d": 0.56, "Th 5f": 0.37, "N 2p": 0.066}}, "ground_state": {"method": "r²SCAN", "program": "our DFT code", "energy_above_hull_meV_per_atom": 0, "magnetic_order": "none"}, "notes_on_the_results": {"notes": ["Within 1.5 eV of the Fermi level the density of states, per eV and atom and averaged over about 0.1 eV, is highest (0.63) at the upper end of that range. Within 1.5 eV of the Fermi level it is lowest (0.17) at −1.40 eV."]}, "run_times": {"this_property": ["Our DFT code, r²SCAN single point with density of states (2 atoms, 12×12×12 k-mesh, 22×22×22 k-mesh for the density of states): 3 s on 4 vCPUs (AMD EPYC)."]}}